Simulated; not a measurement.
{"reaction": "[CuF(H₂O)₅]⁺ + e⁻ ⇌ [CuF(H₂O)₃] + 2 H₂O", "what": "Reduction of Cu(II) with 1 × fluoride, at a net charge of +1, to Cu(I), with no proton", "ligand": {"name": "fluoride", "as_a_neutral_molecule": "HF", "SMILES_without_its_movable_protons,_and_with_its_donors_numbered": "[F-:1]"}, "about": "An equilibrium in water at 25 °C and infinite dilution, of the sort that decides what wet etches, cleans and polishes dissolve and keep in solution. A complex here has one central atom, and is given in its lowest form found, with whatever number of bound waters that has. Ions and ligands are crossed to fill series, so many of these species would really precipitate, polymerise or react further, or form too slowly to be seen, and none of that is considered.", "series": ["Reduction of M(II) with 1 × fluoride, at a net charge of +1, to M(I), with no proton", "Reduction of Cu(II) with 1 × L, at a net charge of +1, to Cu(I), with no proton", "Reduction of Cu(II) with n × fluoride, at a net charge of +2 − n, to Cu(I), with no proton", "Reduction of Cu(II) with 1 × fluoride, at a net charge of q, to Cu(I), with no proton"], "method": {"solvent": "There are two models of the water, both inside a continuum. The fuller one gives each solute 12 explicit outer waters, beyond any that are bound to its centre. The other has no outer waters. The continuum has no hydrogen bonds, and hydrates small or highly charged ions too weakly, so without outer waters a reaction that neutralises charge is often too favourable by many powers of ten.", "structures": "The learned potential OrbMol-v2, with a cheap continuum and corrections from DFT, searched the number of bound waters, the donors, the protons' places, the shape and the conformation. The lowest forms were then relaxed in B3LYP-D4 by PySCF, in C-PCM water with SMD's radii, with def2-SVP on H to F, def2-TZVP on heavier atoms (less the main groups' f functions), and diffuse functions on N, chalcogens and halogens. They were ranked by their free energy in ωB97M-V, the main method, less 8 kJ/mol for each bound water, which is our estimate of its gain from outer waters. The lowest was given outer waters, as were any close second and any likely form with one or two more bound waters, which may last only among outer ones. The lowest of those was then taken, by that method and the potential's vibrations, or by DFT's own where those were in doubt. It's used in every method. The model with no outer waters uses the form from which that cluster was begun, which needn't be its own lowest. Except under its clusters, a species is described below as it is with no outer waters.", "outer_waters": "The learned potential searched about 250 arrangements of the outer waters on that form, and B3LYP-D4 relaxed the whole of the likeliest cluster in which the solute keeps its protons and ligands. Its vibrations are from one-sided differences of DFT's forces, less the potential's estimate of their anharmonic error. A solute X has the chemical potential of X(H₂O)₁₂, less that of (H₂O)₁₂ at a twelfth of the liquid's concentration. One minimum so stands for the liquid's many arrangements. Bound waters may come off as it relaxes, which leaves more than 12 outer ones, and those further ones are subtracted at water's own chemical potential. The solute's conformation isn't searched again among the waters, so it may keep an inner hydrogen bond that they would really open. A free ligand, or an ion with only water's ligands, usually has the mean of two or three independent searches. Any CCSD(T) value with outer waters is ωB97M-V's, plus what CCSD(T) changes in the reaction without them, in which each proton is for this counted as H₃O⁺ less H₂O. There is none if a species has another form among the waters.", "free_energies": "All methods share the terms for nuclear motion: a rigid rotor with B3LYP-D4's unscaled harmonic vibrations, from differences of its forces, with Grimme's free-rotor entropy for modes under about 100 cm⁻¹. Small imaginary wavenumbers, which waters' nearly free turns often give, count as real. The terms include the spin's multiplicity and the symmetry number, which for a complex and its clusters is that of its donors on the nearest ideal polyhedron, halved if it's chiral and its ligand isn't. A linear complex has the whole molecule's, if that is larger. Other forms, conformers and orbital degeneracy aren't counted. Solutes are at 1 mol/L, and water is the pure liquid.", "energies": "Final energies are single points by PySCF, in the def2-TZVPD basis with density fitting, in SMD's continuum of water at 25 °C, with SMD18's radii for Br and I and at least 2 Å for each metal. Elements past Kr have def2's scalar-relativistic core potentials, and there is no other relativity, no spin–orbit coupling and no counterpoise correction. The second continuum is C-PCM, with 1.2 times the van der Waals radii (1.32 Å for H, and at least 2.4 Å for metals) and no surface tensions. The values in a vacuum are on the same structures. There most ions with two or more negative charges don't bind their last electrons, which only the basis holds in. Open shells are unrestricted. Several fillings of the centre's open shell were tried where its levels lie close.", "water": "With outer waters, a water molecule's chemical potential is the step from (H₂O)₁₂ to (H₂O)₁₃, by the means of about 16 searches of each. Without them, it's that of one molecule in the continuum, at 55.34 mol/L.", "protons": "With outer waters, the proton's chemical potential is calculated, as the step from (H₂O)₁₂ to H⁺(H₂O)₁₂. Without them it isn't calculated: its hydration free energy is −1112.5 kJ/mol, which Tissandier and colleagues derived from measurements (as given by Kelly, Cramer and Truhlar, J. Phys. Chem. B 111, 408).", "electrons": "The electron is at the standard hydrogen electrode, with H₂ gas at 1 bar calculated in the same method.", "properties": "Charges, spins and Wiberg's bond orders are of ωB97M-V's orbitals in SMD, in intrinsic atomic orbitals that are built on the free atoms' Hartree–Fock orbitals. The frontier levels are that calculation's too, where the lowest empty one is often a diffuse state, and the dipole is about the centre of mass.", "tests": "Of 464 species that were searched again with twice the starts, 13 came out over 14 kJ/mol lower with outer waters, which is 2.5 powers of ten in a constant, and 13 as much higher. The largest fall was 25 kJ/mol. Of 925 searches of outer waters on ions that had several, 1 ended over 25 kJ/mol above their middle one, or the lower of two. Such a stray is left out, but wouldn't be noticed in a complex with a ligand, which nearly always has only one. In 189 reactions with no outer waters, ωB97M-V/def2-QZVPPD was 2.9 kJ/mol from the main method on average (4.2% of their free energies' mean size). In 189 reactions with no outer waters, ωB97M-V by Psi4 was 0.9 kJ/mol from the main method on average (1.3% of their free energies' mean size).", "runs": "The runs below include those on rival forms, whose warnings needn't apply to the forms that are used."}, "results": [{"model": "with 12 outer waters", "equation": "[CuF(H₂O)₅]⁺ + e⁻ ⇌ [CuF(H₂O)₃] + 2 H₂O", "known_error": "Against 76 potentials that were measured, or follow from measured constants, ωB97M-V's values with 12 outer waters were 0.20 V off on average (34% of their mean size), with a mean error of +0.12. The other methods' average misses were: PBE0-D3(BJ) 0.19, r²SCAN-D4 0.31, CCSD(T) 0.08 (on 12). Between like-charged cases that differ only in the ion or the ligand, the 104 changes were off by 35% of their measured mean size, and 96% of the 83 of 0.2 V or more had the right sign. Within one oxidation state, the 46 changes were off by 14% of their measured mean size, and 100% of the 35 of 0.2 V or more had the right sign. The check of ωB97M-V, whose marks were 0.3 V, 50% and 85%, was passed. For the 4 with this case's charges, the mean error was +0.19. For the 12 with this ion, the mean error was −0.09, with a standard deviation of 0.09. Too few have this ligand to give an error for those.", "scatter": "Independent searches of one solute's outer waters scatter by about 6 kJ/mol, which here is a standard deviation of about 0.08 in the value.", "standard potential against the hydrogen electrode, in V": {"ωB97M-V": 0.05, "PBE0-D3(BJ)": 0.2, "r²SCAN-D4": -0.1}, "agreement": "The 3 methods differ in sign, and span 0.30. They share the structures and the model of the water, whose errors aren't in that spread."}, {"model": "with no outer waters", "equation": "[CuF(H₂O)₅]⁺ + e⁻ ⇌ [CuF(H₂O)₂] + 3 H₂O", "known_error": "Against 76 potentials that were measured, or follow from measured constants, ωB97M-V's values with no outer waters were 0.47 V off on average (83% of their mean size), with a mean error of +0.43. The other methods' average misses were: PBE0-D3(BJ) 0.36, r²SCAN-D4 0.27, LC-ωPBE-D3(BJ) 0.44, CCSD(T) 0.29 (on 12). Between like-charged cases that differ only in the ion or the ligand, the 104 changes were off by 29% of their measured mean size, and 99% of the 83 of 0.2 V or more had the right sign. Within one oxidation state, the 46 changes were off by 18% of their measured mean size, and 100% of the 35 of 0.2 V or more had the right sign. The check of ωB97M-V, whose marks were 0.3 V, 50% and 85%, was missed. For the 4 with this case's charges, the mean error was +0.48. For the 12 with this ion, the mean error was +0.38, with a standard deviation of 0.18. Too few have this ligand to give an error for those.", "standard potential against the hydrogen electrode, in V": {"ωB97M-V": 0.5, "PBE0-D3(BJ)": 0.33, "r²SCAN-D4": 0.11, "LC-ωPBE-D3(BJ)": 0.62}, "agreement": "The 4 methods agree in sign, and span 0.51, or 102% of ωB97M-V's value. They share the structures and the model of the water, whose errors aren't in that spread.", "in_another_continuum": {"ωB97M-V in C-PCM": 0.54}}], "free_energy's_parts_kJ_per_mol, with H₂ as the reductant": {"ωB97M-V energy in a vacuum": 1033.2, "ωB97M-V SMD solvation": 140.3, "the protons' cited hydration": -1112.5, "B3LYP-D4 nuclear motion, with spin and symmetry": -109.1, "total with no outer waters": -48.1, "ωB97M-V change to the model with outer waters": 43.3, "total with 12 outer waters": -4.7}, "species": [{"species": "[CuF(H₂O)₅]⁺", "spin": "doublet", "spins_tried": ["doublet"], "ωB97M-V_⟨S²⟩": 0.751, "coordination_number": 6, "shape": "octahedral", "opposite_each_other": ["F and H₂O", "H₂O and H₂O", "H₂O and H₂O"], "bonds_to_the_centre": [{"donor": "F", "B3LYP-D4_lengths_Å": [1.868], "ωB97M-V_bond_orders": [0.27]}, {"donor": "H₂O", "B3LYP-D4_lengths_Å": [2.019, 2.092, 2.093, 2.34, 2.341], "ωB97M-V_bond_orders": [0.16, 0.14, 0.14, 0.07, 0.07]}], "ωB97M-V_charges_e": {"Cu": 1.48, "F": -0.82, "H₂O, on average": 0.07}, "ωB97M-V_spin_on_the_centre": 0.8, "most_positive_proton": {"on": "O", "ωB97M-V_charge_e": 0.44, "B3LYP-D4_bond_length_Å": 0.972}, "ωB97M-V_levels_eV": {"highest filled": -10.78, "lowest empty": -0.503}, "ωB97M-V_dipole_D": 8.16, "ωB97M-V_SMD_solvation_energy_kJ_per_mol": -352.8, "B3LYP-D4_zero_point_energy_kJ_per_mol": 321.4, "symmetry_number": 4, "searched": {"relaxations by the learned potential": 264, "constitutions ranked by DFT": 14, "forms that DFT began to relax": 7}, "other_forms": [{"form": "[CuF(H₂O)₄]⁺", "spin": "doublet", "shape": "square pyramidal", "donors": {"F": 1, "H₂O": 4}, "free_energy_above_it_with_no_outer_waters_kJ_per_mol": {"ωB97M-V": 1.8, "PBE0-D3(BJ)": -1.1, "r²SCAN-D4": 2.1, "LC-ωPBE-D3(BJ)": -4.0}}, {"form": "[CuF(H₂O)₃]⁺", "spin": "doublet", "shape": "square planar", "donors": {"F": 1, "H₂O": 3}, "free_energy_above_it_with_no_outer_waters_kJ_per_mol": {"ωB97M-V": 12.8, "PBE0-D3(BJ)": 7.0, "r²SCAN-D4": 14.2, "LC-ωPBE-D3(BJ)": 1.8}}], "B3LYP-D4_harmonic_wavenumbers_cm⁻¹": "32i 66 71 80 94 99 105 111 120 125 134 142 150 158 173 198 242 306 314 334 365 388 396 466 470 492 503 586 611 654 1570 1572 1573 1576 1583 3736 3745 3745 3764 3764 3808 3819 3819 3839 3842", "B3LYP-D4_atoms_Å": "Cu 0.000 0.000 0.000; F -1.380 -0.158 -1.249; O 1.165 1.013 -1.411; O 0.985 -2.042 -0.587; O 1.529 0.166 1.309; O -0.657 2.083 0.839; O -1.208 -0.887 1.461; H 1.723 -0.649 1.802; H -0.630 2.765 0.149; H 0.391 -2.535 -1.175; H 0.818 0.859 -2.305; H -1.885 -1.446 1.045; H 1.121 -2.634 0.170; H -1.581 2.069 1.133; H -0.733 -1.473 2.074; H 1.354 0.844 1.984; H 2.089 0.712 -1.437", "its_clusters_with_outer_waters": [{"hydrogen_bonds_given_to_the_outer_waters": 10, "hydrogen_bonds_taken_from_them": 6, "ωB97M-V_charge_on_them_e": 0.3, "B3LYP-D4_bonds_to_the_centre_Å": {"F": [1.966], "H₂O": [1.991, 2.027, 2.038, 2.396, 2.483]}, "ωB97M-V_chemical_potential_less_that_with_no_outer_waters_kJ_per_mol": -30.3}], "the_first_cluster's_B3LYP-D4_atoms_Å": "Cu 0.000 0.000 0.000; F -1.681 0.099 -1.015; O 1.072 0.033 -1.719; O 0.046 -2.477 -0.160; O 1.727 -0.089 0.988; O 0.101 2.392 0.098; O -1.032 -0.158 1.750; H 1.876 -0.893 1.551; H -0.552 2.683 -0.579; H -0.706 -2.675 -0.755; H 0.555 -0.256 -2.521; H -2.011 -0.180 1.573; H -0.202 -2.762 0.744; H -0.274 2.618 0.973; H -0.801 -1.027 2.179; H 1.881 0.676 1.605; H 1.763 -0.663 -1.620; O 3.392 -0.034 4.214; H 3.065 0.732 3.689; H 4.355 0.075 4.251; O 4.110 -3.191 0.873; H 4.978 -2.760 0.841; H 3.629 -2.862 0.076; O -1.901 -2.276 -2.139; H -2.793 -2.628 -2.274; H -2.012 -1.387 -1.724; O -0.190 -0.970 -3.883; H -0.876 -1.521 -3.443; H -0.684 -0.334 -4.422; O 2.528 -2.298 -1.212; H 1.640 -2.528 -0.838; H 2.627 -2.847 -2.004; O -3.569 -0.134 0.847; H -4.046 0.689 1.030; H -3.075 0.030 0.012; O -0.493 2.317 2.836; H -0.776 1.393 2.645; H -1.090 2.655 3.518; O -1.691 2.587 -1.988; H -1.826 1.644 -1.735; H -2.551 3.013 -1.855; O 2.615 3.455 0.379; H 1.725 3.108 0.128; H 3.236 3.011 -0.220; O 2.394 -2.086 2.693; H 2.847 -1.437 3.285; H 3.088 -2.516 2.134; O 2.228 1.967 2.685; H 2.508 2.580 1.965; H 1.293 2.206 2.883; O -0.243 -2.569 2.604; H -0.613 -3.089 3.332; H 0.731 -2.489 2.770"}, {"species": "[CuF(H₂O)₂]", "spin": "singlet", "coordination_number": 3, "shape": "T-shaped", "opposite_each_other": ["F and H₂O"], "bonds_to_the_centre": [{"donor": "F", "B3LYP-D4_lengths_Å": [1.858], "ωB97M-V_bond_orders": [0.23]}, {"donor": "H₂O", "B3LYP-D4_lengths_Å": [1.955, 2.493], "ωB97M-V_bond_orders": [0.18, 0.05]}], "ωB97M-V_charges_e": {"Cu": 0.74, "F": -0.86, "H₂O, on average": 0.06}, "most_positive_proton": {"on": "O", "ωB97M-V_charge_e": 0.442, "B3LYP-D4_bond_length_Å": 0.972}, "ωB97M-V_levels_eV": {"highest filled": -8.6, "lowest empty": 0.575}, "ωB97M-V_dipole_D": 9.45, "ωB97M-V_SMD_solvation_energy_kJ_per_mol": -120.1, "B3LYP-D4_zero_point_energy_kJ_per_mol": 127.5, "symmetry_number": 1, "searched": {"relaxations by the learned potential": 264, "constitutions ranked by DFT": 10, "forms that DFT began to relax": 5}, "other_forms": [{"form": "[CuF(H₂O)]", "spin": "singlet", "shape": "linear", "donors": {"F": 1, "H₂O": 1}, "free_energy_above_it_with_no_outer_waters_kJ_per_mol": {"ωB97M-V": -6.1, "PBE0-D3(BJ)": -7.1, "r²SCAN-D4": -3.2, "LC-ωPBE-D3(BJ)": -8.7}}], "B3LYP-D4_harmonic_wavenumbers_cm⁻¹": "8 67 90 131 137 148 229 264 365 441 501 616 1571 1578 3744 3766 3813 3844", "B3LYP-D4_atoms_Å": "Cu 0.000 0.000 0.000; F -0.415 -1.327 1.233; O 0.446 1.598 -1.035; O 0.437 -1.261 -2.106; H 1.396 -1.266 -2.250; H 0.047 2.431 -0.735; H 0.214 -2.193 -1.956; H 0.224 1.523 -1.978", "forms_compared_with_outer_waters": {"about": "Each is from its own search, and as DFT left it. Their free energies are by ωB97M-V and the learned potential's vibrations, and are unsure by about 10 kJ/mol. ", "forms": [{"form": "[CuF(H₂O)₃]", "spin": "singlet", "shape": "tetrahedral", "donors": {"F": 1, "H₂O": 3}, "free_energy_kJ_per_mol": 0}, {"form": "[CuF(H₂O)₂]", "spin": "singlet", "shape": "T-shaped", "donors": {"F": 1, "H₂O": 2}, "free_energy_kJ_per_mol": 10}, {"form": "[CuF(H₂O)]", "spin": "singlet", "shape": "linear", "donors": {"F": 1, "H₂O": 1}, "free_energy_kJ_per_mol": 11}]}, "its_clusters_with_outer_waters": [{"its_form_in_this_cluster": {"form": "[CuF(H₂O)₃]", "spin": "singlet", "shape": "tetrahedral", "donors": {"F": 1, "H₂O": 3}}, "hydrogen_bonds_given_to_the_outer_waters": 6, "hydrogen_bonds_taken_from_them": 5, "ωB97M-V_charge_on_them_e": 0.06, "B3LYP-D4_bonds_to_the_centre_Å": {"F": [2.228], "H₂O": [2.054, 2.14, 2.181]}, "ωB97M-V_chemical_potential_less_that_with_no_outer_waters_kJ_per_mol": -21.1}], "the_first_cluster's_B3LYP-D4_atoms_Å": "Cu 0.000 0.000 0.000; F -0.051 -0.594 2.147; O 1.178 1.645 -0.353; O 0.362 -1.947 -0.810; H 1.197 -2.005 -1.330; H 1.582 1.985 0.495; H -0.378 -2.092 -1.441; H 1.953 1.332 -0.884; O -2.154 0.055 -0.335; H -2.476 0.974 -0.529; H -2.529 -0.208 0.540; O 4.052 0.197 1.166; H 3.848 0.339 0.214; H 3.396 -0.483 1.468; O -2.868 2.603 -0.902; H -3.427 2.674 -1.691; H -1.995 2.995 -1.165; O 6.051 -1.656 0.834; H 6.767 -1.278 0.300; H 5.410 -0.915 0.973; O -2.649 -0.755 2.232; H -2.929 -1.679 2.313; H -1.656 -0.773 2.288; O 3.356 0.563 -1.521; H 3.193 -0.363 -1.840; H 3.953 0.977 -2.162; O 4.510 -3.444 -0.558; H 4.016 -3.932 0.118; H 5.088 -2.818 -0.052; O -0.389 3.527 -1.557; H -0.176 4.386 -1.164; H 0.224 2.883 -1.121; O 2.303 -1.715 2.037; H 1.392 -1.321 2.112; H 2.541 -1.977 2.939; O 2.801 -2.018 -2.076; H 3.433 -2.573 -1.541; H 2.844 -2.361 -2.982; O 2.428 2.385 1.902; H 1.822 2.059 2.612; H 3.094 1.670 1.785; O 0.643 1.353 3.721; H 0.319 0.614 3.136; H -0.122 1.935 3.842; O -2.051 -1.962 -2.183; H -2.223 -1.189 -1.593; H -2.039 -1.597 -3.080"}], "run_times": ["a search by a learned potential (OrbMol-v2, with a cheap continuum), with single points by B3LYP-D4 in C-PCM water in PySCF, 3 runs (3 to 17 atoms): 18 to 210 s each on 8 vCPUs (AMD EPYC).", "relaxation of the likeliest forms by B3LYP-D4 in C-PCM water, in PySCF, 2 runs (14 to 17 atoms): 111 to 400 s each on 8 vCPUs (AMD EPYC).", "a search by a learned potential (OrbMol-v2, with a cheap continuum), with single points and forces by B3LYP-D4 in C-PCM water in PySCF, 2 runs (11 to 17 atoms): 72 to 161 s each on 8 vCPUs (AMD EPYC).", "relaxation of the likeliest forms by B3LYP-D4 in C-PCM water, in PySCF, 3 runs (3 to 11 atoms): 17 to 102 s each on 4 vCPUs (AMD EPYC).", "vibrations by B3LYP-D4 in C-PCM water, in PySCF, 5 runs (2 to 11 atoms): 5 to 295 s each on 4 vCPUs (AMD EPYC, Intel Xeon).", "def2-TZVPD single points in PySCF, in four functionals in SMD water, and in ωB97M-V also in C-PCM and a vacuum, 8 runs (2 to 17 atoms): 5 to 445 s each on 4 vCPUs (AMD EPYC, Intel Xeon).", "vibrations by B3LYP-D4 in C-PCM water, in PySCF, 2 runs (14 to 17 atoms): 160 to 279 s each on 16 vCPUs (AMD EPYC, Intel Xeon).", "a search of outer waters by a learned potential (OrbMol-v2, with a cheap continuum), 4 runs (41 to 53 atoms): 429 to 856 s each on 32 vCPUs (AMD EPYC, Intel Xeon).", "relaxation with outer waters by B3LYP-D4 in C-PCM water, in PySCF, 4 runs (41 to 53 atoms): 394 to 1,386 s each on 16 vCPUs (AMD EPYC, Intel Xeon).", "vibrations with outer waters by B3LYP-D4 in C-PCM water, in PySCF, 5 runs (47 to 53 atoms): 972 to 1,864 s each on 32 vCPUs (AMD EPYC).", "def2-TZVPD single points in PySCF, in three functionals in SMD water, 3 runs (44 to 53 atoms): 559 to 1,521 s each on 16 vCPUs (AMD EPYC).", "a search for forms with more bound waters by a learned potential (OrbMol-v2, with a cheap continuum), with single points by B3LYP-D4 in C-PCM water in PySCF (11 atoms): 24 s on 8 vCPUs (AMD EPYC).", "def2-TZVPD single points in PySCF, in three functionals in SMD water (41 atoms): 1,082 s on 8 vCPUs (AMD EPYC).", "relaxation by B3LYP-D4 in C-PCM water, in PySCF (2 atoms): 17 s on 4 vCPUs (AMD EPYC)."]}